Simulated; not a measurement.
{"formula": "Fe8Co2Ga", "space_group": "C2/m", "property": "relaxed structure and formation energy", "method": {"name": "r²SCAN", "program": "dft", "known_error": "On magnetic metals in our tests, it missed measured formation enthalpies by 0.08 eV per atom and volumes by 2% on average. Its competing phases and elements may have used one too. Put on one zero, their energies agreed within 0.13 meV per atom in nine of ten, but about one magnetic run in fifty ended in another state."}, "notes": ["A learned potential took the relaxation's first steps, and DFT finished it. No distortion of lower symmetry was looked for, except any that an order of spins or orbitals brings, so the crystal may be unstable against one.", "The hull is built from a list of measured and predicted phases of these elements, in the same method. Most of those were relaxed by a learned potential and then loosely by DFT, which in a few left the potential's cell as it was.", "In our tests the cohesive energies of 22 transition metals missed by 0.4 eV per atom on average, and a compound carries its elements' errors in proportion.", "The states at the Fermi level are averaged over about 0.1 eV.", "A label such as Fe1 counts that element's sites, in the structure's order.", "The formation energy is relative to ferromagnetic bcc Fe, ferromagnetic fcc Co (lower in r²SCAN than its usual form) and α-Ga.", "Our list of phases has no other structure of this formula, so none was compared.", "r²SCAN puts the magnetic metals Cr, Fe and Co too low in energy beside many of their compounds, so one that has been made can seem unstable, most of all where that element is among its competing phases. In our tests, the formation energies of CoSb, Co₂P, Zr₂Co, HfCo₂, FeGe, FeSi and Cr₃Si lay about 0.1 to 0.2 eV per atom above measured ones, but those of Pt's alloys with Cr or Fe (CrPt₃, FePt, FePt₃ and Fe₃Pt) lay about as far below.", "r²SCAN can give a metal moments that are too large, or that the real one lacks, and can choose the wrong order."], "structure": {"cell": {"a": 14.62, "b": 2.889, "c": 6.374, "beta": 105.85}, "sites": [["Fe", "4i", 0.0921, 0, 0.4491], ["Fe", "4i", 0.1817, 0, 0.9019], ["Fe", "4i", 0.3582, 0, 0.817], ["Fe", "4i", 0.4541, 0, 0.2804], ["Co", "4i", 0.2729, 0, 0.3661], ["Ga", "2a", 0, 0, 0]], "relaxed_in": "r²SCAN", "before_relaxation": {"source": "a calculated one from the Alexandria database", "space_group": "C2/m", "cell": {"a": 14.568, "b": 2.877, "c": 6.392, "beta": 105.31}, "sites": [["Fe", "4i", 0.0912, 0, 0.4515], ["Fe", "4i", 0.1813, 0, 0.9076], ["Fe", "4i", 0.3579, 0, 0.8122], ["Fe", "4i", 0.4535, 0, 0.2798], ["Co", "4i", 0.2736, 0, 0.3638], ["Ga", "2a", 0, 0, 0]]}}, "values": {"formation_energy_eV_per_atom": -0.094, "energy_above_hull_meV_per_atom": 45, "cohesive_energy_eV_per_atom": 4.6, "band_gap_eV": 0.0, "states_at_fermi_level_per_eV_per_atom": 0.45, "unenhanced_sommerfeld_coefficient_mJ_per_K2_per_mol_of_atoms": 1.06, "density_g_per_cm3": 8.13, "volume_Å3_per_atom": 11.77, "magnetic_order": "ferromagnetic", "kind_of_order_is_decided_in_this_method": true, "net_moment_μB_per_formula_unit": 24.93, "dimensions_of_bonding": 3, "is_polar": false, "nearest_neighbours_Å": {"Fe–Co": 2.43, "Fe–Fe": 2.47, "Fe–Ga": 2.53}, "neighbours": {"Fe1": "3 Co (2 at 2.47 and 1 at 2.83 Å), 10 Fe (6 at 2.48 and 4 at 2.82 to 2.94 Å) and 1 Ga at 2.81 Å", "Fe2": "3 Co (2 at 2.46 and 1 at 2.89 Å), 10 Fe at 2.47 to 2.89 Å and 1 Ga at 2.89 Å", "Fe3": "3 Co (2 at 2.43 and 1 at 2.80 Å), 9 Fe at 2.48 to 2.98 Å and 2 Ga at 2.53 Å", "Fe4": "11 Fe at 2.47 to 2.98 Å, 2 Ga at 2.53 Å and 1 Co at 2.85 Å", "Co": "10 Fe (6 at 2.43 to 2.47 and 4 at 2.80 to 2.89 Å) and 4 Co (2 at 2.46 and 2 at 2.89 Å)", "Ga": "12 Fe (8 at 2.53, 2 at 2.81 and 2 at 2.89 Å) and 2 Ga at 2.89 Å"}, "lowest_mixture_of_other_formulas": [{"formula": "Fe5Co2", "space_group": "R-3m", "share_of_atoms": 0.636, "formation_energy_eV_per_atom": -0.146, "structure_is_from": "Alexandria"}, {"formula": "Fe3Ga", "space_group": "Pm-3m", "share_of_atoms": 0.364, "formation_energy_eV_per_atom": -0.126, "structure_is_from": "the Materials Project"}], "energy_above_that_mixture_meV_per_atom": 45}, "notes_on_the_results": {"notes": ["The relaxed crystal is itself among the listed phases, one from Alexandria."]}, "run_times": {"relaxation_and_ground_state": ["The learned potential PET-OMat, first guess at the structure, which DFT may not use (11 atoms): 7 s on 4 vCPUs (Intel Xeon).", "r²SCAN single point, 13 runs (spin-polarised): from 8 s (11 atoms, 405 k-points, light settings) to 70 s (22 atoms, 378 k-points) on 16 vCPUs, summing to 4.4 min.", "r²SCAN single point, 38 runs: from 24 s (11 atoms, 405 k-points, light settings) to 2.0 min (11 atoms, 405 k-points, spin-polarised, light settings) on 4 vCPUs, summing to 35 min.", "r²SCAN single point (22 atoms, 225 k-points, spin-polarised, light settings): 3 s on one H100 GPU.", "r²SCAN relaxation (11 atoms, 405 k-points, spin-polarised, 7 steps): 85 s on 4 vCPUs (AMD EPYC 9R45).", "r²SCAN relaxation, 2 runs (spin-polarised): 5 s (11 atoms, 756 k-points, 4 steps) and 5 s (22 atoms, 160 k-points, 7 steps) on one H100 GPU.", "r²SCAN relaxation (22 atoms, 160 k-points, spin-polarised, 7 steps): 44 s on 16 vCPUs (AMD EPYC).", "r²SCAN single point, with its SCF unconverged (11 atoms, 405 k-points, spin-polarised, light settings): 9.7 min on 4 vCPUs (AMD EPYC 9R45).", "r²SCAN single point (11 atoms, 405 k-points, spin-polarised, light settings): 2.8 min on 16 vCPUs (AMD EPYC).", "r²SCAN single point (11 atoms, 405 k-points, spin-polarised, light settings): 3.3 min on 4 vCPUs (Intel Xeon 6975P-C).", "r²SCAN single point with band energies (11 atoms, 756 k-points, bands at 239 k-points, spin-polarised): 4 s on one H100 GPU.", "r²SCAN single point with band energies (11 atoms, 756 k-points, bands at 238 k-points, spin-polarised): 24 s on 16 vCPUs (AMD EPYC).", "Together these used 5.6 vCPU-hours and 17 s of an H100."]}}